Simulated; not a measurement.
{"formula": "SrGaGe", "space_group": "P6_3/mmc", "property": "phonon-limited electrical resistivity", "method": {"name": "Harmonic phonons and their coupling to the electrons by linear response in r²SCAN, without spin–orbit coupling, and then the Boltzmann equation, whose result our own script scales to the converged plasma energy", "program": "dft", "known_error": "In our tests it gave 0.35 to 1.6 times the measured resistivities of 37 compounds, and typically 0.85 times."}, "notes": ["The mesh of phonons stands for a supercell 13 Å wide. The electrons' smearing of 0.4 eV, with which the phonons were calculated, can hide a weak charge-density wave. For the sums over the Fermi surface, the phonons and their coupling were interpolated onto a much denser mesh.", "The resistivity that is given without an axis is the inverse of the conductivity's mean over directions, the mean free path is a mean too, and the plasma energy a root mean square.", "In our tests on 20 superconductors, λ in r²SCAN was typically 1.5 times the value inferred from experiment."], "caution": "Some of these results are doubtful; see the notes after them.", "values": {"resistivity_300K_microohm_cm": 110, "resistivity_by_axis_300K_microohm_cm": {"a": 140, "c": 73}, "resistivity_rise_300K_percent_per_K": 0.35, "resistivity_77K_microohm_cm": 21, "resistivity_of_8nm_wire_along_best_of_three_axes_300K_microohm_cm": 90, "current_weighted_mean_free_path_300K_nm": 3.0, "drude_lifetime_300K_fs": 5.7, "electronic_thermal_conductivity_by_wiedemann_franz_300K_W_per_m_K": 7.0, "plasma_energy_eV": 2.9, "plasma_energy_by_axis_eV": {"a": 2.4, "c": 3.6}, "root_mean_square_fermi_speed_1e6_m_per_s": 0.48, "states_of_both_spins_at_fermi_level_per_eV_per_atom": 0.34, "electron_phonon_coupling_lambda": 0.74, "transport_electron_phonon_coupling": 0.74, "phonon_energy_below_which_half_of_the_transport_coupling_lies_meV": 9.0, "phonon_energy_below_which_half_of_the_resistivity_at_77K_lies_meV": 8.8}, "measured": ["Measured on SrGaGe (alloy, P6/mmm): electron–phonon coupling constant 0.53 (by McMillan's formula, McMillan formula from Tc and Debye temperature)."], "structure": {"cell": {"a": 4.256, "c": 19.039}, "sites": [["Sr", "2a", 0, 0, 0], ["Sr", "2b", 0, 0, 0.25], ["Ga", "4f", "1/3", "2/3", 0.1437], ["Ge", "4f", "1/3", "2/3", 0.6122]], "relaxed_in": "r²SCAN", "starting_structure": "a calculated one from the Materials Project"}, "ground_state": {"method": "r²SCAN", "program": "dft", "energy_above_hull_meV_per_atom": 0, "magnetic_order": "none"}, "notes_on_the_results": {"notes": ["In μΩ cm, the resistivity is 1207 times the transport coupling, λ_tr, over the square of the plasma energy in eV, times 0.98 for how fully 300 K excites the phonons, and times 0.98 for the rest: the current favours the states that scatter least, and the bands change within kT of the Fermi level. The rise with temperature and the value at 77 K are by Ziman's formula, which at 77 K lay 10 to 80% above the full Boltzmann equation in our tests.", "The wire is a square one along c, the best of three directions at right angles, whose walls scatter every electron diffusely. Wires in other directions may differ: in our two tests on cubic metals, they gave up to 7% more in NiAl, and about twice as much in ReO₃.", "The mean free path isn't scaled to the converged plasma energy, and its convergence with the mesh for the Fermi surface wasn't checked. With an eighth of the points on the mesh for the Fermi surface, the resistivity comes out within 1%, and the wire's differs by 3%. The full mesh's density of states is within 3% of the converged one. The phonons' own mesh wasn't refined. The phonons were calculated directly at none of the wavevectors that would double the primitive cell, so an instability there could be missed.", "The remaining notes are on the crystal's structure and ground state.", "Learned potentials relaxed some other structures of this formula and put them higher, and DFT didn't calculate them, so one may still be lower."]}, "run_times": {"this_property": ["r²SCAN single point, 2 runs (12 atoms): 8 s (54 k-points) and 16 s (432 k-points) on 4 vCPUs (AMD EPYC).", "r²SCAN relaxation (12 atoms, 162 k-points, 2 steps): 8 s on 16 vCPUs (AMD EPYC).", "r²SCAN DFPT electron–phonon coupling with its ground state, Boltzmann resistivity and Eliashberg equations (12 atoms, 243 k-points, 9-point q-mesh, 4,608-point fine k- and q-mesh): 39 min on 60 vCPUs (AMD EPYC).", "Together these used 39 vCPU-hours."]}}